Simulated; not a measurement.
{"formula": "Ca2AuAs", "space_group": "Fm-3m", "property": "electronic permittivity and Born charges", "method": {"name": "HSE06 perturbation theory, with the ions held, on the structure from r²SCAN", "program": "dft", "known_error": "In our tests of HSE06 on 19 crystals without moments, the electronic permittivity was typically 2% from the measured one, and at worst 35% too low."}, "notes": ["The indices and the reflectance, at normal incidence, hold well below the gap and above the vibrations, and the polarisability is by Clausius and Mossotti's relation.", "The structure's stability wasn't tested in HSE06.", "The remaining notes are on the crystal's structure and ground state.", "The ground state's two gaps alone don't show whether spin–orbit coupling has inverted the bands.", "With spin–orbit coupling a gap in r²SCAN is usually too narrow, unless the bands are inverted, so it needn't be nearer the real one than the gap without."], "caution": "Some of these results are doubtful; see the notes after them.", "structure": {"cell": {"a": 7.224}, "sites": [["Ca", "8c", 0.25, 0.25, 0.25], ["Au", "4a", 0, 0, 0], ["As", "4b", 0.5, 0.5, 0.5]], "relaxed_in": "r²SCAN", "starting_structure": "a calculated one from the Open Quantum Materials Database"}, "values": {"electronic_permittivity": 27.3, "refractive_index": 5.23, "principal_refractive_indices": [5.229, 5.229, 5.229], "birefringence": 0.0, "reflectance_below_the_gap": 0.461, "electronic_polarisability_Å3_per_formula_unit": 20.2, "electronic_permittivity_tensor": [[27.3, 0, 0], [0, 27.3, 0], [0, 0, 27.3]], "born_charges_e": [{"site": "Ca", "mean": 2.85}, {"site": "Au", "mean": -0.29}, {"site": "As", "mean": -5.4}]}, "ground_state": {"method": "r²SCAN", "program": "dft", "energy_above_hull_meV_per_atom": 57, "magnetic_order": "none"}, "notes_on_the_results": {"notes": ["Where the gap without exact exchange is narrow or closed, as it is here, HSE06's electronic permittivity can be far off.", "Spin–orbit coupling more than halves the gap in r²SCAN, so these values, which leave it out, may be far off.", "The remaining notes are on the crystal's structure and ground state.", "In r²SCAN, a gap as narrow as this crystal's is often half the real one, or less."]}, "run_times": {"this_property": ["HSE06 single point (4 atoms, 5×5×5 k-mesh): 14 s on 16 vCPUs (Intel Xeon).", "HSE06 DFPT permittivity and Born charges with their ground state (4 atoms, 5×5×5 k-mesh, 14×14×14 non-uniform k-mesh for the field's response in a reduced basis, 3×3×3 k-mesh for the exact exchange in that response): 6.2 min on 16 vCPUs (Intel Xeon).", "Together these used 1.7 vCPU-hours."]}}